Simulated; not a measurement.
{"formula": "Ti4Co3", "space_group": "R-3", "property": "Bader charges", "method": {"name": "r²SCAN, with Bader's analysis of the density", "program": "our DFT code", "known_error": "In our tests on over 100 crystals, our DFT code's and VASP's mean charges of an element differed by 0.01 e in the median, and by about 0.3 e at most, in perchlorates, where our DFT code's match a calculation with all the electrons."}, "notes": ["Sites are numbered by element in the order of the structure's list, and are given only where an element's atoms differ by 0.05 e or more.", "A Bader charge is not an oxidation state: in a salt it's usually smaller, and in an alloy it also counts how the atoms share the space.", "Our own script averages the atoms' charges, and gives any maximum of the density on a bond between two like atoms of a non-metal or metalloid to those atoms.", "Electrons between the atoms, as in an electride, count as an atom's unless the density has a maximum there.", "The remaining notes are on the crystal's structure and ground state.", "r²SCAN puts the magnetic metals Cr, Fe and Co too low in energy beside many of their compounds, so one that has been made can seem unstable, most of all where that element is among its competing phases.", "r²SCAN can give a metal moments that are too large, or that the real one lacks, and can choose the wrong order."], "values": {"mean_charges_e": {"Ti": 1.1, "Co": -1.46}, "charges_of_unlike_sites_e": {"Ti1": 0.45, "Ti2": 1.07, "Ti3": 1.21}, "mean_basin_volumes_Å3": {"Ti": 10.9, "Co": 17.9}}, "structure": {"cell": {"a": 11.321, "c": 5.245}, "sites": [["Ti", "3a", 0, 0, 0], ["Ti", "3b", 0, 0, 0.5], ["Ti", "18f", 0.0491, 0.244, 0.1694], ["Co", "18f", 0.0483, 0.2381, 0.6712]], "relaxed_in": "r²SCAN", "starting_structure": "a calculated one from the Alexandria database"}, "ground_state": {"method": "r²SCAN", "program": "our DFT code", "energy_above_hull_meV_per_atom": 61, "magnetic_order": "ferrimagnetic"}, "run_times": {"this_property": ["Our DFT code, r²SCAN single point with Bader charges (14 atoms, 490 k-points, spin-polarised): 56 s on 16 vCPUs (AMD EPYC)."]}}